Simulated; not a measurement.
{"series": "Binding of L, with a charge of −1, to give Ru(III) with 1 × L, at a net charge of +2", "what_changes": "the ligand L", "about": "These values are gathered from the members' own records, and the series may have further members that aren't given here. A pair of members is compared in the methods that have both. The methods disagree on it if two put it in opposite orders, each by more than any stated margin, and it's otherwise too close to tell if one is within that margin. Signs are counted likewise. A percentage is null where the mean size is within the margin. Agreement between methods doesn't show that they're right.", "quantities": [{"quantity": "log₁₀ K of binding, with 12 outer waters", "methods_and_checks": ["Single points in def2-TZVPD and SMD water, with any CCSD(T) in a local approximation (DLPNO) and near its basis limit, on B3LYP-D4's structures and vibrations of the lowest forms that a learned potential proposed, at 25 °C. Any CCSD(T) has ωB97M-V's outer waters. All methods share their arrangements, which scatter by about 6 kJ/mol a solute, so small differences between members may be chance. Against 553 binding constants that were measured, or follow from measured constants, ωB97M-V's values with 12 outer waters were 2.5 powers of ten off on average (50% of their mean size), with a mean error of +1.8. The other methods' average misses were: PBE0-D3(BJ) 3.3, r²SCAN-D4 2.9, CCSD(T) 2.5 (on 131). Between like-charged cases that differ only in the ion or the ligand, the 2741 changes were off by 67% of their measured mean size, and 92% of the 1754 of a power of ten or more had the right sign. Within one oxidation state, the 2708 changes were off by 67% of their measured mean size, and 92% of the 1736 of a power of ten or more had the right sign. The check of ωB97M-V, whose marks were 2 powers of ten, 50% and 85%, was missed."], "members": [{"member": "1,2,3-triazole, as C₂H₂N₃⁻", "note": "[Ru(H₂O)₆]³⁺ + C₂H₂N₃⁻ ⇌ [Ru(C₂H₃N₃)(OH)(H₂O)₄]²⁺ + H₂O.", "ωB97M-V": 15.9, "PBE0-D3(BJ)": 16.2, "r²SCAN-D4": 17.3}, {"member": "1,2,4-triazole, as C₂H₂N₃⁻", "note": "[Ru(H₂O)₆]³⁺ + C₂H₂N₃⁻ ⇌ [Ru(C₂H₃N₃)(OH)(H₂O)₄]²⁺ + H₂O.", "ωB97M-V": 17.6, "PBE0-D3(BJ)": 18.4, "r²SCAN-D4": 19.6}, {"member": "3-amino-1,2,4-triazole, as C₂H₃N₄⁻", "note": "[Ru(H₂O)₆]³⁺ + C₂H₃N₄⁻ ⇌ [Ru(C₂H₄N₄)(OH)(H₂O)₄]²⁺ + H₂O.", "ωB97M-V": 18.7, "PBE0-D3(BJ)": 19.0, "r²SCAN-D4": 19.2}, {"member": "5-aminotetrazolate, as CH₂N₅⁻", "note": "[Ru(H₂O)₆]³⁺ + CH₂N₅⁻ ⇌ [Ru(CH₃N₅)(OH)(H₂O)₄]²⁺ + H₂O.", "ωB97M-V": 12.9, "PBE0-D3(BJ)": 12.6, "r²SCAN-D4": 14.3}, {"member": "8-hydroxyquinolinate, as C₉H₆NO⁻", "note": "[Ru(H₂O)₆]³⁺ + C₉H₆NO⁻ ⇌ [Ru(C₉H₆NO)(H₂O)₄]²⁺ + 2 H₂O.", "ωB97M-V": 19.7, "PBE0-D3(BJ)": 21.3, "r²SCAN-D4": 21.3}, {"member": "L-alaninate, as C₃H₆NO₂⁻", "note": "[Ru(H₂O)₆]³⁺ + C₃H₆NO₂⁻ ⇌ [Ru(C₃H₆NO₂)(H₂O)₄]²⁺ + 2 H₂O.", "ωB97M-V": 15.9, "PBE0-D3(BJ)": 17.1, "r²SCAN-D4": 16.2}, {"member": "L-histidinate, as C₆H₈N₃O₂⁻", "note": "[Ru(H₂O)₆]³⁺ + C₆H₈N₃O₂⁻ ⇌ [Ru(C₆H₈N₃O₂)(H₂O)₃]²⁺ + 3 H₂O. Its record lists a doubt.", "ωB97M-V": 25.9, "PBE0-D3(BJ)": 27.6, "r²SCAN-D4": 26.1}, {"member": "L-lactate, as C₃H₅O₃⁻", "note": "[Ru(H₂O)₆]³⁺ + C₃H₅O₃⁻ ⇌ [Ru(C₃H₅O₃)(H₂O)₄]²⁺ + 2 H₂O. Its record lists a doubt.", "ωB97M-V": 6.3, "PBE0-D3(BJ)": 7.4, "r²SCAN-D4": 6.9}, {"member": "L-methioninate, as C₅H₁₀NO₂S⁻", "note": "[Ru(H₂O)₆]³⁺ + C₅H₁₀NO₂S⁻ ⇌ [Ru(C₅H₁₀NO₂S)(H₂O)₃]²⁺ + 3 H₂O.", "ωB97M-V": 19.2, "PBE0-D3(BJ)": 24.1, "r²SCAN-D4": 22.5}, {"member": "L-prolinate, as C₅H₈NO₂⁻", "note": "[Ru(H₂O)₆]³⁺ + C₅H₈NO₂⁻ ⇌ [Ru(C₅H₈NO₂)(H₂O)₄]²⁺ + 2 H₂O.", "ωB97M-V": 15.7, "PBE0-D3(BJ)": 16.4, "r²SCAN-D4": 15.7}, {"member": "L-serinate, as C₃H₆NO₃⁻", "note": "[Ru(H₂O)₆]³⁺ + C₃H₆NO₃⁻ ⇌ [Ru(C₃H₆NO₃)(H₂O)₄]²⁺ + 2 H₂O.", "ωB97M-V": 13.0, "PBE0-D3(BJ)": 14.7, "r²SCAN-D4": 13.7}, {"member": "acetate, as C₂H₃O₂⁻", "note": "[Ru(H₂O)₆]³⁺ + C₂H₃O₂⁻ ⇌ [Ru(C₂H₃O₂)(H₂O)₅]²⁺ + H₂O. Its record lists a doubt.", "ωB97M-V": 5.4, "PBE0-D3(BJ)": 5.4, "r²SCAN-D4": 5.5}, {"member": "acetohydroxamate, as C₂H₄NO₂⁻", "note": "[Ru(H₂O)₆]³⁺ + C₂H₄NO₂⁻ ⇌ [Ru(C₂H₄NO₂)(H₂O)₄]²⁺ + 2 H₂O.", "ωB97M-V": 13.6, "PBE0-D3(BJ)": 14.2, "r²SCAN-D4": 14.4}, {"member": "acetylacetonate, as C₅H₇O₂⁻", "note": "[Ru(H₂O)₆]³⁺ + C₅H₇O₂⁻ ⇌ [Ru(C₅H₇O₂)(H₂O)₄]²⁺ + 2 H₂O.", "ωB97M-V": 16.4, "PBE0-D3(BJ)": 18.0, "r²SCAN-D4": 18.7}, {"member": "benzimidazole, as C₇H₅N₂⁻", "note": "[Ru(H₂O)₆]³⁺ + C₇H₅N₂⁻ ⇌ [Ru(C₇H₆N₂)(OH)(H₂O)₄]²⁺ + H₂O.", "ωB97M-V": 22.2, "PBE0-D3(BJ)": 21.4, "r²SCAN-D4": 21.7}, {"member": "benzoate, as C₇H₅O₂⁻", "note": "[Ru(H₂O)₆]³⁺ + C₇H₅O₂⁻ ⇌ [Ru(C₇H₅O₂)(H₂O)₅]²⁺ + H₂O.", "ωB97M-V": 6.9, "PBE0-D3(BJ)": 6.7, "r²SCAN-D4": 7.2}, {"member": "benzotriazole, as C₆H₄N₃⁻", "note": "[Ru(H₂O)₆]³⁺ + C₆H₄N₃⁻ ⇌ [Ru(C₆H₅N₃)(OH)(H₂O)₄]²⁺ + H₂O. Its record lists a doubt.", "ωB97M-V": 14.3, "PBE0-D3(BJ)": 14.2, "r²SCAN-D4": 15.9}, {"member": "bicinate, as C₆H₁₂NO₄⁻", "note": "[Ru(H₂O)₆]³⁺ + C₆H₁₂NO₄⁻ ⇌ [Ru(C₆H₁₂NO₄)(H₂O)₂]²⁺ + 4 H₂O.", "ωB97M-V": 17.1, "PBE0-D3(BJ)": 19.7, "r²SCAN-D4": 19.6}, {"member": "bromide, as Br⁻", "note": "[Ru(H₂O)₆]³⁺ + Br⁻ ⇌ [RuBr(H₂O)₅]²⁺ + H₂O.", "ωB97M-V": 1.2, "PBE0-D3(BJ)": 1.4, "r²SCAN-D4": 1.3}, {"member": "cyanide, as CN⁻", "note": "[Ru(H₂O)₆]³⁺ + CN⁻ ⇌ [Ru(CN)(H₂O)₅]²⁺ + H₂O.", "ωB97M-V": 22.0, "PBE0-D3(BJ)": 25.5, "r²SCAN-D4": 28.1}, {"member": "fluoride, as F⁻", "note": "[Ru(H₂O)₆]³⁺ + F⁻ ⇌ [RuF(H₂O)₅]²⁺ + H₂O.", "ωB97M-V": 2.9, "PBE0-D3(BJ)": 1.9, "r²SCAN-D4": 2.1}, {"member": "glycinate, as C₂H₄NO₂⁻", "note": "[Ru(H₂O)₆]³⁺ + C₂H₄NO₂⁻ ⇌ [Ru(C₂H₄NO₂)(H₂O)₄]²⁺ + 2 H₂O.", "ωB97M-V": 12.9, "PBE0-D3(BJ)": 14.0, "r²SCAN-D4": 12.7}, {"member": "glycolate, as C₂H₃O₃⁻", "note": "[Ru(H₂O)₆]³⁺ + C₂H₃O₃⁻ ⇌ [Ru(C₂H₃O₃)(H₂O)₄]²⁺ + 2 H₂O.", "ωB97M-V": 5.7, "PBE0-D3(BJ)": 6.7, "r²SCAN-D4": 6.5}, {"member": "hexafluoroacetylacetonate, as C₅HF₆O₂⁻", "note": "[Ru(H₂O)₆]³⁺ + C₅HF₆O₂⁻ ⇌ [Ru(C₅HF₆O₂)(H₂O)₄]²⁺ + 2 H₂O.", "ωB97M-V": 6.5, "PBE0-D3(BJ)": 9.7, "r²SCAN-D4": 11.1}, {"member": "imidazole, as C₃H₃N₂⁻", "note": "[Ru(H₂O)₆]³⁺ + C₃H₃N₂⁻ ⇌ [Ru(C₃H₄N₂)(OH)(H₂O)₄]²⁺ + H₂O.", "ωB97M-V": 26.4, "PBE0-D3(BJ)": 26.1, "r²SCAN-D4": 27.3}, {"member": "iodide, as I⁻", "note": "[Ru(H₂O)₆]³⁺ + I⁻ ⇌ [RuI(H₂O)₅]²⁺ + H₂O.", "ωB97M-V": 2.3, "PBE0-D3(BJ)": 3.0, "r²SCAN-D4": 3.1}, {"member": "maltolate, as C₆H₅O₃⁻", "note": "[Ru(H₂O)₆]³⁺ + C₆H₅O₃⁻ ⇌ [Ru(C₆H₅O₃)(H₂O)₄]²⁺ + 2 H₂O.", "ωB97M-V": 14.0, "PBE0-D3(BJ)": 14.4, "r²SCAN-D4": 14.4}, {"member": "methanesulfonate, as CH₃O₃S⁻", "note": "[Ru(H₂O)₆]³⁺ + CH₃O₃S⁻ ⇌ [Ru(CH₃O₃S)(H₂O)₅]²⁺ + H₂O.", "ωB97M-V": 0.6, "PBE0-D3(BJ)": 0.6, "r²SCAN-D4": 0.6}, {"member": "methanethiolate, as CH₃S⁻", "note": "[Ru(H₂O)₆]³⁺ + CH₃S⁻ ⇌ [Ru(CH₃S)(H₂O)₅]²⁺ + H₂O. Its record lists a doubt.", "ωB97M-V": 16.2, "PBE0-D3(BJ)": 18.3, "r²SCAN-D4": 18.2}, {"member": "nitrate, as NO₃⁻", "note": "[Ru(H₂O)₆]³⁺ + NO₃⁻ ⇌ [Ru(NO₃)(H₂O)₅]²⁺ + H₂O. Its record lists a doubt.", "ωB97M-V": 1.5, "PBE0-D3(BJ)": 2.3, "r²SCAN-D4": 3.1}, {"member": "nitrite, as NO₂⁻", "note": "[Ru(H₂O)₆]³⁺ + NO₂⁻ ⇌ [Ru(NO₂)(H₂O)₅]²⁺ + H₂O.", "ωB97M-V": 8.2, "PBE0-D3(BJ)": 11.6, "r²SCAN-D4": 14.7}, {"member": "peroxide, as HO₂⁻", "note": "[Ru(H₂O)₆]³⁺ + HO₂⁻ ⇌ [Ru(HO₂)(H₂O)₅]²⁺ + H₂O.", "ωB97M-V": 13.6, "PBE0-D3(BJ)": 14.0, "r²SCAN-D4": 15.6}, {"member": "phenolate, as C₆H₅O⁻", "note": "[Ru(H₂O)₆]³⁺ + C₆H₅O⁻ ⇌ [Ru(C₆H₅O)(H₂O)₅]²⁺ + H₂O.", "ωB97M-V": 10.6, "PBE0-D3(BJ)": 10.0, "r²SCAN-D4": 9.3}, {"member": "phosphate, as H₂PO₄⁻", "note": "[Ru(H₂O)₆]³⁺ + H₂PO₄⁻ ⇌ [Ru(H₂PO₄)(H₂O)₅]²⁺ + H₂O.", "ωB97M-V": 3.1, "PBE0-D3(BJ)": 3.5, "r²SCAN-D4": 2.4}, {"member": "picolinate, as C₆H₄NO₂⁻", "note": "[Ru(H₂O)₆]³⁺ + C₆H₄NO₂⁻ ⇌ [Ru(C₆H₄NO₂)(H₂O)₄]²⁺ + 2 H₂O.", "ωB97M-V": 14.3, "PBE0-D3(BJ)": 16.9, "r²SCAN-D4": 17.3}, {"member": "pyrazole, as C₃H₃N₂⁻", "note": "[Ru(H₂O)₆]³⁺ + C₃H₃N₂⁻ ⇌ [Ru(C₃H₄N₂)(OH)(H₂O)₄]²⁺ + H₂O.", "ωB97M-V": 19.4, "PBE0-D3(BJ)": 18.7, "r²SCAN-D4": 18.6}, {"member": "succinimidate, as C₄H₄NO₂⁻", "note": "[Ru(H₂O)₆]³⁺ + C₄H₄NO₂⁻ ⇌ [Ru(C₄H₄NO₂)(H₂O)₅]²⁺ + H₂O. Its record lists a doubt.", "ωB97M-V": 14.3, "PBE0-D3(BJ)": 15.7, "r²SCAN-D4": 15.3}, {"member": "sulfamate, as H₂NSO₃⁻", "note": "[Ru(H₂O)₆]³⁺ + H₂NSO₃⁻ ⇌ [Ru(H₂NSO₃)(H₂O)₅]²⁺ + H₂O.", "ωB97M-V": 4.8, "PBE0-D3(BJ)": 7.3, "r²SCAN-D4": 6.7}, {"member": "sulfide, as HS⁻", "note": "[Ru(H₂O)₆]³⁺ + HS⁻ ⇌ [Ru(HS)(H₂O)₅]²⁺ + H₂O.", "ωB97M-V": 11.4, "PBE0-D3(BJ)": 11.5, "r²SCAN-D4": 12.1}, {"member": "tetrazolate, as CHN₄⁻", "note": "[Ru(H₂O)₆]³⁺ + CHN₄⁻ ⇌ [Ru(CH₂N₄)(OH)(H₂O)₄]²⁺ + H₂O. Its record lists a doubt.", "ωB97M-V": 10.2, "PBE0-D3(BJ)": 11.7, "r²SCAN-D4": 14.1}, {"member": "thiocyanate, as NCS⁻", "note": "[Ru(H₂O)₆]³⁺ + NCS⁻ ⇌ [Ru(NCS)(H₂O)₅]²⁺ + H₂O. Its record lists a doubt.", "ωB97M-V": 4.8, "PBE0-D3(BJ)": 6.2, "r²SCAN-D4": 7.0}, {"member": "trifluoroacetate, as C₂F₃O₂⁻", "note": "[Ru(H₂O)₆]³⁺ + C₂F₃O₂⁻ ⇌ [Ru(C₂F₃O₂)(H₂O)₅]²⁺ + H₂O.", "ωB97M-V": 2.8, "PBE0-D3(BJ)": 3.7, "r²SCAN-D4": 3.5}, {"member": "β-alaninate, as C₃H₆NO₂⁻", "note": "[Ru(H₂O)₆]³⁺ + C₃H₆NO₂⁻ ⇌ [Ru(C₃H₆NO₂)(H₂O)₄]²⁺ + 2 H₂O.", "ωB97M-V": 15.4, "PBE0-D3(BJ)": 17.0, "r²SCAN-D4": 16.4}], "agreement": {"margin": 0.5, "all methods": {"on_each_member's_sign": {"agree": 43, "disagree": 0}, "on_each_pair's_order": {"agree": 792, "disagree": 35, "too_close_to_tell": 76}}, "PBE0-D3(BJ) against ωB97M-V": {"on_each_member's_sign": {"agree": 43, "disagree": 0}, "on_each_pair's_order": {"agree": 820, "disagree": 12, "too_close_to_tell": 71}, "mean_difference": 1.03, "mean_absolute_difference_as_percent_of_the_mean_size": 10.0, "mean_absolute_difference_in_changes_between_members_as_percent_of_their_mean_size": 17.9}, "r²SCAN-D4 against ωB97M-V": {"on_each_member's_sign": {"agree": 43, "disagree": 0}, "on_each_pair's_order": {"agree": 806, "disagree": 23, "too_close_to_tell": 74}, "mean_difference": 1.29, "mean_absolute_difference_as_percent_of_the_mean_size": 12.3, "mean_absolute_difference_in_changes_between_members_as_percent_of_their_mean_size": 22.5}}}, {"quantity": "log₁₀ K of binding, with no outer waters", "methods_and_checks": ["Single points in def2-TZVPD and SMD water, with any CCSD(T) in a local approximation (DLPNO) and near its basis limit, on B3LYP-D4's structures and vibrations of the lowest forms that a learned potential proposed, at 25 °C. Each species' form was chosen by ωB97M-V, allowing for outer waters, and so needn't be its lowest without them, or in another method. Against 553 binding constants that were measured, or follow from measured constants, ωB97M-V's values with no outer waters were 9.3 powers of ten off on average (185% of their mean size), with a mean error of +9.3. The other methods' average misses were: PBE0-D3(BJ) 10.0, r²SCAN-D4 10.1, LC-ωPBE-D3(BJ) 10.4, CCSD(T) 9.1 (on 188). Between like-charged cases that differ only in the ion or the ligand, the 2741 changes were off by 121% of their measured mean size, and 93% of the 1754 of a power of ten or more had the right sign. Within one oxidation state, the 2708 changes were off by 120% of their measured mean size, and 93% of the 1736 of a power of ten or more had the right sign. The check of ωB97M-V, whose marks were 2 powers of ten, 50% and 85%, was missed."], "members": [{"member": "1,2,3-triazole, as C₂H₂N₃⁻", "note": "[Ru(H₂O)₆]³⁺ + C₂H₂N₃⁻ ⇌ [Ru(C₂H₃N₃)(OH)(H₂O)₄]²⁺ + H₂O.", "ωB97M-V": 27.7, "PBE0-D3(BJ)": 30.6, "r²SCAN-D4": 32.1, "LC-ωPBE-D3(BJ)": 29.7}, {"member": "1,2,4-triazole, as C₂H₂N₃⁻", "note": "[Ru(H₂O)₆]³⁺ + C₂H₂N₃⁻ ⇌ [Ru(C₂H₃N₃)(OH)(H₂O)₄]²⁺ + H₂O.", "ωB97M-V": 28.8, "PBE0-D3(BJ)": 31.5, "r²SCAN-D4": 32.4, "LC-ωPBE-D3(BJ)": 30.8}, {"member": "3-amino-1,2,4-triazole, as C₂H₃N₄⁻", "note": "[Ru(H₂O)₆]³⁺ + C₂H₃N₄⁻ ⇌ [Ru(C₂H₄N₄)(OH)(H₂O)₄]²⁺ + H₂O.", "ωB97M-V": 31.9, "PBE0-D3(BJ)": 35.1, "r²SCAN-D4": 35.8, "LC-ωPBE-D3(BJ)": 34.0}, {"member": "5-aminotetrazolate, as CH₂N₅⁻", "note": "[Ru(H₂O)₆]³⁺ + CH₂N₅⁻ ⇌ [Ru(CH₃N₅)(OH)(H₂O)₄]²⁺ + H₂O.", "ωB97M-V": 22.1, "PBE0-D3(BJ)": 25.0, "r²SCAN-D4": 25.7, "LC-ωPBE-D3(BJ)": 23.7}, {"member": "8-hydroxyquinolinate, as C₉H₆NO⁻", "note": "[Ru(H₂O)₆]³⁺ + C₉H₆NO⁻ ⇌ [Ru(C₉H₆NO)(H₂O)₄]²⁺ + 2 H₂O.", "ωB97M-V": 35.8, "PBE0-D3(BJ)": 38.0, "r²SCAN-D4": 39.1, "LC-ωPBE-D3(BJ)": 37.4}, {"member": "L-alaninate, as C₃H₆NO₂⁻", "note": "[Ru(H₂O)₆]³⁺ + C₃H₆NO₂⁻ ⇌ [Ru(C₃H₆NO₂)(H₂O)₄]²⁺ + 2 H₂O.", "ωB97M-V": 29.0, "PBE0-D3(BJ)": 31.1, "r²SCAN-D4": 31.0, "LC-ωPBE-D3(BJ)": 30.7}, {"member": "L-histidinate, as C₆H₈N₃O₂⁻", "note": "[Ru(H₂O)₆]³⁺ + C₆H₈N₃O₂⁻ ⇌ [Ru(C₆H₈N₃O₂)(H₂O)₃]²⁺ + 3 H₂O. Its record lists a doubt.", "ωB97M-V": 43.3, "PBE0-D3(BJ)": 45.9, "r²SCAN-D4": 45.2, "LC-ωPBE-D3(BJ)": 46.4}, {"member": "L-lactate, as C₃H₅O₃⁻", "note": "[Ru(H₂O)₆]³⁺ + C₃H₅O₃⁻ ⇌ [Ru(C₃H₅O₃)(H₂O)₄]²⁺ + 2 H₂O. Its record lists a doubt.", "ωB97M-V": 14.4, "PBE0-D3(BJ)": 14.9, "r²SCAN-D4": 15.2, "LC-ωPBE-D3(BJ)": 14.8}, {"member": "L-methioninate, as C₅H₁₀NO₂S⁻", "note": "[Ru(H₂O)₆]³⁺ + C₅H₁₀NO₂S⁻ ⇌ [Ru(C₅H₁₀NO₂S)(H₂O)₃]²⁺ + 3 H₂O.", "ωB97M-V": 37.3, "PBE0-D3(BJ)": 41.9, "r²SCAN-D4": 41.9, "LC-ωPBE-D3(BJ)": 40.8}, {"member": "L-prolinate, as C₅H₈NO₂⁻", "note": "[Ru(H₂O)₆]³⁺ + C₅H₈NO₂⁻ ⇌ [Ru(C₅H₈NO₂)(H₂O)₄]²⁺ + 2 H₂O.", "ωB97M-V": 29.2, "PBE0-D3(BJ)": 31.0, "r²SCAN-D4": 31.1, "LC-ωPBE-D3(BJ)": 30.7}, {"member": "L-serinate, as C₃H₆NO₃⁻", "note": "[Ru(H₂O)₆]³⁺ + C₃H₆NO₃⁻ ⇌ [Ru(C₃H₆NO₃)(H₂O)₄]²⁺ + 2 H₂O.", "ωB97M-V": 30.1, "PBE0-D3(BJ)": 32.2, "r²SCAN-D4": 32.2, "LC-ωPBE-D3(BJ)": 31.5}, {"member": "acetate, as C₂H₃O₂⁻", "note": "[Ru(H₂O)₆]³⁺ + C₂H₃O₂⁻ ⇌ [Ru(C₂H₃O₂)(H₂O)₅]²⁺ + H₂O. Its record lists a doubt.", "ωB97M-V": 16.5, "PBE0-D3(BJ)": 17.4, "r²SCAN-D4": 18.5, "LC-ωPBE-D3(BJ)": 16.3}, {"member": "acetohydroxamate, as C₂H₄NO₂⁻", "note": "[Ru(H₂O)₆]³⁺ + C₂H₄NO₂⁻ ⇌ [Ru(C₂H₄NO₂)(H₂O)₄]²⁺ + 2 H₂O.", "ωB97M-V": 33.1, "PBE0-D3(BJ)": 34.0, "r²SCAN-D4": 35.7, "LC-ωPBE-D3(BJ)": 33.1}, {"member": "acetylacetonate, as C₅H₇O₂⁻", "note": "[Ru(H₂O)₆]³⁺ + C₅H₇O₂⁻ ⇌ [Ru(C₅H₇O₂)(H₂O)₄]²⁺ + 2 H₂O.", "ωB97M-V": 29.1, "PBE0-D3(BJ)": 30.6, "r²SCAN-D4": 32.0, "LC-ωPBE-D3(BJ)": 29.4}, {"member": "benzimidazole, as C₇H₅N₂⁻", "note": "[Ru(H₂O)₆]³⁺ + C₇H₅N₂⁻ ⇌ [Ru(C₇H₆N₂)(OH)(H₂O)₄]²⁺ + H₂O.", "ωB97M-V": 31.9, "PBE0-D3(BJ)": 33.6, "r²SCAN-D4": 34.0, "LC-ωPBE-D3(BJ)": 34.0}, {"member": "benzoate, as C₇H₅O₂⁻", "note": "[Ru(H₂O)₆]³⁺ + C₇H₅O₂⁻ ⇌ [Ru(C₇H₅O₂)(H₂O)₅]²⁺ + H₂O.", "ωB97M-V": 15.7, "PBE0-D3(BJ)": 16.9, "r²SCAN-D4": 17.8, "LC-ωPBE-D3(BJ)": 15.6}, {"member": "benzotriazole, as C₆H₄N₃⁻", "note": "[Ru(H₂O)₆]³⁺ + C₆H₄N₃⁻ ⇌ [Ru(C₆H₅N₃)(OH)(H₂O)₄]²⁺ + H₂O. Its record lists a doubt.", "ωB97M-V": 25.4, "PBE0-D3(BJ)": 28.1, "r²SCAN-D4": 29.5, "LC-ωPBE-D3(BJ)": 27.5}, {"member": "bicinate, as C₆H₁₂NO₄⁻", "note": "[Ru(H₂O)₆]³⁺ + C₆H₁₂NO₄⁻ ⇌ [Ru(C₆H₁₂NO₄)(H₂O)₂]²⁺ + 4 H₂O.", "ωB97M-V": 32.4, "PBE0-D3(BJ)": 33.0, "r²SCAN-D4": 33.1, "LC-ωPBE-D3(BJ)": 34.1}, {"member": "bromide, as Br⁻", "note": "[Ru(H₂O)₆]³⁺ + Br⁻ ⇌ [RuBr(H₂O)₅]²⁺ + H₂O.", "ωB97M-V": 12.0, "PBE0-D3(BJ)": 13.6, "r²SCAN-D4": 13.9, "LC-ωPBE-D3(BJ)": 12.3}, {"member": "cyanide, as CN⁻", "note": "[Ru(H₂O)₆]³⁺ + CN⁻ ⇌ [Ru(CN)(H₂O)₅]²⁺ + H₂O.", "ωB97M-V": 26.4, "PBE0-D3(BJ)": 30.5, "r²SCAN-D4": 31.4, "LC-ωPBE-D3(BJ)": 29.1}, {"member": "fluoride, as F⁻", "note": "[Ru(H₂O)₆]³⁺ + F⁻ ⇌ [RuF(H₂O)₅]²⁺ + H₂O.", "ωB97M-V": 21.7, "PBE0-D3(BJ)": 21.7, "r²SCAN-D4": 23.4, "LC-ωPBE-D3(BJ)": 20.8}, {"member": "glycinate, as C₂H₄NO₂⁻", "note": "[Ru(H₂O)₆]³⁺ + C₂H₄NO₂⁻ ⇌ [Ru(C₂H₄NO₂)(H₂O)₄]²⁺ + 2 H₂O.", "ωB97M-V": 28.3, "PBE0-D3(BJ)": 30.2, "r²SCAN-D4": 30.2, "LC-ωPBE-D3(BJ)": 29.8}, {"member": "glycolate, as C₂H₃O₃⁻", "note": "[Ru(H₂O)₆]³⁺ + C₂H₃O₃⁻ ⇌ [Ru(C₂H₃O₃)(H₂O)₄]²⁺ + 2 H₂O.", "ωB97M-V": 14.1, "PBE0-D3(BJ)": 14.4, "r²SCAN-D4": 14.9, "LC-ωPBE-D3(BJ)": 14.3}, {"member": "hexafluoroacetylacetonate, as C₅HF₆O₂⁻", "note": "[Ru(H₂O)₆]³⁺ + C₅HF₆O₂⁻ ⇌ [Ru(C₅HF₆O₂)(H₂O)₄]²⁺ + 2 H₂O.", "ωB97M-V": 14.4, "PBE0-D3(BJ)": 16.4, "r²SCAN-D4": 18.1, "LC-ωPBE-D3(BJ)": 14.8}, {"member": "imidazole, as C₃H₃N₂⁻", "note": "[Ru(H₂O)₆]³⁺ + C₃H₃N₂⁻ ⇌ [Ru(C₃H₄N₂)(OH)(H₂O)₄]²⁺ + H₂O.", "ωB97M-V": 35.3, "PBE0-D3(BJ)": 37.5, "r²SCAN-D4": 38.5, "LC-ωPBE-D3(BJ)": 37.4}, {"member": "iodide, as I⁻", "note": "[Ru(H₂O)₆]³⁺ + I⁻ ⇌ [RuI(H₂O)₅]²⁺ + H₂O.", "ωB97M-V": 9.3, "PBE0-D3(BJ)": 11.3, "r²SCAN-D4": 11.4, "LC-ωPBE-D3(BJ)": 9.7}, {"member": "maltolate, as C₆H₅O₃⁻", "note": "[Ru(H₂O)₆]³⁺ + C₆H₅O₃⁻ ⇌ [Ru(C₆H₅O₃)(H₂O)₄]²⁺ + 2 H₂O.", "ωB97M-V": 30.6, "PBE0-D3(BJ)": 31.2, "r²SCAN-D4": 32.2, "LC-ωPBE-D3(BJ)": 30.8}, {"member": "methanesulfonate, as CH₃O₃S⁻", "note": "[Ru(H₂O)₆]³⁺ + CH₃O₃S⁻ ⇌ [Ru(CH₃O₃S)(H₂O)₅]²⁺ + H₂O.", "ωB97M-V": 6.3, "PBE0-D3(BJ)": 7.1, "r²SCAN-D4": 7.6, "LC-ωPBE-D3(BJ)": 6.3}, {"member": "methanethiolate, as CH₃S⁻", "note": "[Ru(H₂O)₆]³⁺ + CH₃S⁻ ⇌ [Ru(CH₃S)(H₂O)₅]²⁺ + H₂O. Its record lists a doubt.", "ωB97M-V": 35.0, "PBE0-D3(BJ)": 39.2, "r²SCAN-D4": 39.6, "LC-ωPBE-D3(BJ)": 36.2}, {"member": "nitrate, as NO₃⁻", "note": "[Ru(H₂O)₆]³⁺ + NO₃⁻ ⇌ [Ru(NO₃)(H₂O)₅]²⁺ + H₂O. Its record lists a doubt.", "ωB97M-V": 6.3, "PBE0-D3(BJ)": 6.7, "r²SCAN-D4": 8.7, "LC-ωPBE-D3(BJ)": 5.5}, {"member": "nitrite, as NO₂⁻", "note": "[Ru(H₂O)₆]³⁺ + NO₂⁻ ⇌ [Ru(NO₂)(H₂O)₅]²⁺ + H₂O.", "ωB97M-V": 14.3, "PBE0-D3(BJ)": 18.1, "r²SCAN-D4": 21.7, "LC-ωPBE-D3(BJ)": 15.4}, {"member": "peroxide, as HO₂⁻", "note": "[Ru(H₂O)₆]³⁺ + HO₂⁻ ⇌ [Ru(HO₂)(H₂O)₅]²⁺ + H₂O.", "ωB97M-V": 29.2, "PBE0-D3(BJ)": 31.1, "r²SCAN-D4": 34.5, "LC-ωPBE-D3(BJ)": 28.5}, {"member": "phenolate, as C₆H₅O⁻", "note": "[Ru(H₂O)₆]³⁺ + C₆H₅O⁻ ⇌ [Ru(C₆H₅O)(H₂O)₅]²⁺ + H₂O.", "ωB97M-V": 21.9, "PBE0-D3(BJ)": 22.3, "r²SCAN-D4": 23.0, "LC-ωPBE-D3(BJ)": 21.6}, {"member": "phosphate, as H₂PO₄⁻", "note": "[Ru(H₂O)₆]³⁺ + H₂PO₄⁻ ⇌ [Ru(H₂PO₄)(H₂O)₅]²⁺ + H₂O.", "ωB97M-V": 11.6, "PBE0-D3(BJ)": 12.3, "r²SCAN-D4": 12.7, "LC-ωPBE-D3(BJ)": 11.4}, {"member": "picolinate, as C₆H₄NO₂⁻", "note": "[Ru(H₂O)₆]³⁺ + C₆H₄NO₂⁻ ⇌ [Ru(C₆H₄NO₂)(H₂O)₄]²⁺ + 2 H₂O.", "ωB97M-V": 27.1, "PBE0-D3(BJ)": 29.6, "r²SCAN-D4": 30.7, "LC-ωPBE-D3(BJ)": 28.7}, {"member": "pyrazole, as C₃H₃N₂⁻", "note": "[Ru(H₂O)₆]³⁺ + C₃H₃N₂⁻ ⇌ [Ru(C₃H₄N₂)(OH)(H₂O)₄]²⁺ + H₂O.", "ωB97M-V": 34.1, "PBE0-D3(BJ)": 36.3, "r²SCAN-D4": 37.0, "LC-ωPBE-D3(BJ)": 35.8}, {"member": "succinimidate, as C₄H₄NO₂⁻", "note": "[Ru(H₂O)₆]³⁺ + C₄H₄NO₂⁻ ⇌ [Ru(C₄H₄NO₂)(H₂O)₅]²⁺ + H₂O. Its record lists a doubt.", "ωB97M-V": 23.0, "PBE0-D3(BJ)": 25.5, "r²SCAN-D4": 25.9, "LC-ωPBE-D3(BJ)": 24.8}, {"member": "sulfamate, as H₂NSO₃⁻", "note": "[Ru(H₂O)₆]³⁺ + H₂NSO₃⁻ ⇌ [Ru(H₂NSO₃)(H₂O)₅]²⁺ + H₂O.", "ωB97M-V": 9.6, "PBE0-D3(BJ)": 11.8, "r²SCAN-D4": 12.2, "LC-ωPBE-D3(BJ)": 10.5}, {"member": "sulfide, as HS⁻", "note": "[Ru(H₂O)₆]³⁺ + HS⁻ ⇌ [Ru(HS)(H₂O)₅]²⁺ + H₂O.", "ωB97M-V": 26.6, "PBE0-D3(BJ)": 29.7, "r²SCAN-D4": 30.4, "LC-ωPBE-D3(BJ)": 27.5}, {"member": "tetrazolate, as CHN₄⁻", "note": "[Ru(H₂O)₆]³⁺ + CHN₄⁻ ⇌ [Ru(CH₂N₄)(OH)(H₂O)₄]²⁺ + H₂O. Its record lists a doubt.", "ωB97M-V": 18.9, "PBE0-D3(BJ)": 21.9, "r²SCAN-D4": 23.8, "LC-ωPBE-D3(BJ)": 20.7}, {"member": "thiocyanate, as NCS⁻", "note": "[Ru(H₂O)₆]³⁺ + NCS⁻ ⇌ [Ru(NCS)(H₂O)₅]²⁺ + H₂O. Its record lists a doubt.", "ωB97M-V": 13.0, "PBE0-D3(BJ)": 16.6, "r²SCAN-D4": 18.0, "LC-ωPBE-D3(BJ)": 13.9}, {"member": "trifluoroacetate, as C₂F₃O₂⁻", "note": "[Ru(H₂O)₆]³⁺ + C₂F₃O₂⁻ ⇌ [Ru(C₂F₃O₂)(H₂O)₅]²⁺ + H₂O.", "ωB97M-V": 8.7, "PBE0-D3(BJ)": 9.2, "r²SCAN-D4": 9.9, "LC-ωPBE-D3(BJ)": 8.5}, {"member": "β-alaninate, as C₃H₆NO₂⁻", "note": "[Ru(H₂O)₆]³⁺ + C₃H₆NO₂⁻ ⇌ [Ru(C₃H₆NO₂)(H₂O)₄]²⁺ + 2 H₂O.", "ωB97M-V": 29.3, "PBE0-D3(BJ)": 31.2, "r²SCAN-D4": 31.2, "LC-ωPBE-D3(BJ)": 30.8}], "agreement": {"margin": 0.5, "all methods": {"on_each_member's_sign": {"agree": 43, "disagree": 0}, "on_each_pair's_order": {"agree": 811, "disagree": 31, "too_close_to_tell": 61}}, "PBE0-D3(BJ) against ωB97M-V": {"on_each_member's_sign": {"agree": 43, "disagree": 0}, "on_each_pair's_order": {"agree": 835, "disagree": 7, "too_close_to_tell": 61}, "mean_difference": 1.99, "mean_absolute_difference_as_percent_of_the_mean_size": 8.4, "mean_absolute_difference_in_changes_between_members_as_percent_of_their_mean_size": 12.1}, "r²SCAN-D4 against ωB97M-V": {"on_each_member's_sign": {"agree": 43, "disagree": 0}, "on_each_pair's_order": {"agree": 826, "disagree": 14, "too_close_to_tell": 63}, "mean_difference": 2.85, "mean_absolute_difference_as_percent_of_the_mean_size": 12.0, "mean_absolute_difference_in_changes_between_members_as_percent_of_their_mean_size": 15.0}, "LC-ωPBE-D3(BJ) against ωB97M-V": {"on_each_member's_sign": {"agree": 43, "disagree": 0}, "on_each_pair's_order": {"agree": 846, "disagree": 6, "too_close_to_tell": 51}, "mean_difference": 1.04, "mean_absolute_difference_as_percent_of_the_mean_size": 5.1, "mean_absolute_difference_in_changes_between_members_as_percent_of_their_mean_size": 11.1}}}, {"quantity": "the product's shortest bond from the centre to that ligand, in Å", "methods_and_checks": ["B3LYP-D4 in C-PCM water, with no outer waters. Each species' form was chosen by ωB97M-V, allowing for outer waters, and so needn't be its lowest without them, or in another method."], "members": [{"member": "1,2,3-triazole, as C₂H₂N₃⁻", "note": "In [Ru(C₂H₃N₃)(OH)(H₂O)₄]²⁺.", "B3LYP-D4": 2.022}, {"member": "1,2,4-triazole, as C₂H₂N₃⁻", "note": "In [Ru(C₂H₃N₃)(OH)(H₂O)₄]²⁺.", "B3LYP-D4": 2.029}, {"member": "3-amino-1,2,4-triazole, as C₂H₃N₄⁻", "note": "In [Ru(C₂H₄N₄)(OH)(H₂O)₄]²⁺.", "B3LYP-D4": 2.006}, {"member": "5-aminotetrazolate, as CH₂N₅⁻", "note": "In [Ru(CH₃N₅)(OH)(H₂O)₄]²⁺.", "B3LYP-D4": 2.026}, {"member": "8-hydroxyquinolinate, as C₉H₆NO⁻", "note": "In [Ru(C₉H₆NO)(H₂O)₄]²⁺.", "B3LYP-D4": 1.943}, {"member": "L-alaninate, as C₃H₆NO₂⁻", "note": "In [Ru(C₃H₆NO₂)(H₂O)₄]²⁺.", "B3LYP-D4": 1.965}, {"member": "L-histidinate, as C₆H₈N₃O₂⁻", "note": "In [Ru(C₆H₈N₃O₂)(H₂O)₃]²⁺.", "B3LYP-D4": 1.986}, {"member": "L-lactate, as C₃H₅O₃⁻", "note": "In [Ru(C₃H₅O₃)(H₂O)₄]²⁺.", "B3LYP-D4": 1.965}, {"member": "L-methioninate, as C₅H₁₀NO₂S⁻", "note": "In [Ru(C₅H₁₀NO₂S)(H₂O)₃]²⁺.", "B3LYP-D4": 1.974}, {"member": "L-prolinate, as C₅H₈NO₂⁻", "note": "In [Ru(C₅H₈NO₂)(H₂O)₄]²⁺.", "B3LYP-D4": 1.957}, {"member": "L-serinate, as C₃H₆NO₃⁻", "note": "In [Ru(C₃H₆NO₃)(H₂O)₄]²⁺.", "B3LYP-D4": 1.969}, {"member": "acetate, as C₂H₃O₂⁻", "note": "In [Ru(C₂H₃O₂)(H₂O)₅]²⁺.", "B3LYP-D4": 1.982}, {"member": "acetohydroxamate, as C₂H₄NO₂⁻", "note": "In [Ru(C₂H₄NO₂)(H₂O)₄]²⁺.", "B3LYP-D4": 1.93}, {"member": "acetylacetonate, as C₅H₇O₂⁻", "note": "In [Ru(C₅H₇O₂)(H₂O)₄]²⁺.", "B3LYP-D4": 1.971}, {"member": "benzimidazole, as C₇H₅N₂⁻", "note": "In [Ru(C₇H₆N₂)(OH)(H₂O)₄]²⁺.", "B3LYP-D4": 2.029}, {"member": "benzoate, as C₇H₅O₂⁻", "note": "In [Ru(C₇H₅O₂)(H₂O)₅]²⁺.", "B3LYP-D4": 1.977}, {"member": "benzotriazole, as C₆H₄N₃⁻", "note": "In [Ru(C₆H₅N₃)(OH)(H₂O)₄]²⁺.", "B3LYP-D4": 2.027}, {"member": "bicinate, as C₆H₁₂NO₄⁻", "note": "In [Ru(C₆H₁₂NO₄)(H₂O)₂]²⁺.", "B3LYP-D4": 1.97}, {"member": "bromide, as Br⁻", "note": "In [RuBr(H₂O)₅]²⁺.", "B3LYP-D4": 2.456}, {"member": "cyanide, as CN⁻", "note": "In [Ru(CN)(H₂O)₅]²⁺.", "B3LYP-D4": 1.971}, {"member": "fluoride, as F⁻", "note": "In [RuF(H₂O)₅]²⁺.", "B3LYP-D4": 1.927}, {"member": "glycinate, as C₂H₄NO₂⁻", "note": "In [Ru(C₂H₄NO₂)(H₂O)₄]²⁺.", "B3LYP-D4": 1.966}, {"member": "glycolate, as C₂H₃O₃⁻", "note": "In [Ru(C₂H₃O₃)(H₂O)₄]²⁺.", "B3LYP-D4": 1.966}, {"member": "hexafluoroacetylacetonate, as C₅HF₆O₂⁻", "note": "In [Ru(C₅HF₆O₂)(H₂O)₄]²⁺.", "B3LYP-D4": 1.984}, {"member": "imidazole, as C₃H₃N₂⁻", "note": "In [Ru(C₃H₄N₂)(OH)(H₂O)₄]²⁺.", "B3LYP-D4": 2.037}, {"member": "iodide, as I⁻", "note": "In [RuI(H₂O)₅]²⁺.", "B3LYP-D4": 2.655}, {"member": "maltolate, as C₆H₅O₃⁻", "note": "In [Ru(C₆H₅O₃)(H₂O)₄]²⁺.", "B3LYP-D4": 1.948}, {"member": "methanesulfonate, as CH₃O₃S⁻", "note": "In [Ru(CH₃O₃S)(H₂O)₅]²⁺.", "B3LYP-D4": 2.005}, {"member": "methanethiolate, as CH₃S⁻", "note": "In [Ru(CH₃S)(H₂O)₅]²⁺.", "B3LYP-D4": 2.225}, {"member": "nitrate, as NO₃⁻", "note": "In [Ru(NO₃)(H₂O)₅]²⁺.", "B3LYP-D4": 2.0}, {"member": "nitrite, as NO₂⁻", "note": "In [Ru(NO₂)(H₂O)₅]²⁺.", "B3LYP-D4": 2.0}, {"member": "peroxide, as HO₂⁻", "note": "In [Ru(HO₂)(H₂O)₅]²⁺.", "B3LYP-D4": 1.885}, {"member": "phenolate, as C₆H₅O⁻", "note": "In [Ru(C₆H₅O)(H₂O)₅]²⁺.", "B3LYP-D4": 1.929}, {"member": "phosphate, as H₂PO₄⁻", "note": "In [Ru(H₂PO₄)(H₂O)₅]²⁺.", "B3LYP-D4": 2.002}, {"member": "picolinate, as C₆H₄NO₂⁻", "note": "In [Ru(C₆H₄NO₂)(H₂O)₄]²⁺.", "B3LYP-D4": 1.972}, {"member": "pyrazole, as C₃H₃N₂⁻", "note": "In [Ru(C₃H₄N₂)(OH)(H₂O)₄]²⁺.", "B3LYP-D4": 2.011}, {"member": "succinimidate, as C₄H₄NO₂⁻", "note": "In [Ru(C₄H₄NO₂)(H₂O)₅]²⁺.", "B3LYP-D4": 2.071}, {"member": "sulfamate, as H₂NSO₃⁻", "note": "In [Ru(H₂NSO₃)(H₂O)₅]²⁺.", "B3LYP-D4": 2.12}, {"member": "sulfide, as HS⁻", "note": "In [Ru(HS)(H₂O)₅]²⁺.", "B3LYP-D4": 2.251}, {"member": "tetrazolate, as CHN₄⁻", "note": "In [Ru(CH₂N₄)(OH)(H₂O)₄]²⁺.", "B3LYP-D4": 2.015}, {"member": "thiocyanate, as NCS⁻", "note": "In [Ru(NCS)(H₂O)₅]²⁺.", "B3LYP-D4": 1.925}, {"member": "trifluoroacetate, as C₂F₃O₂⁻", "note": "In [Ru(C₂F₃O₂)(H₂O)₅]²⁺.", "B3LYP-D4": 2.007}, {"member": "β-alaninate, as C₃H₆NO₂⁻", "note": "In [Ru(C₃H₆NO₂)(H₂O)₄]²⁺.", "B3LYP-D4": 1.968}]}]}